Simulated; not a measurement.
{"formula": "TiTaV2O6", "space_group": "P1", "property": "orbital make-up of the electronic states", "method": {"name": "r²SCAN+U (U = 1.4 eV on Ti and 1 eV on V), with Löwdin's projections of the states", "program": "our DFT code", "known_error": "In our tests on eleven compounds of Cr to Ni, VASP's U, which acts on other orbitals than our DFT code's, gave the d states 1 to 9 points more of the valence edge, in one made the lowest empty state another band's, and moved the d states' centre up by up to 0.4 eV and the anion's p down by up to 0.6 in the five where those were compared, while another choice of orbitals often changes a share by 10 to 60% of itself."}, "notes": ["Our DFT code projects the states on free atoms' orbitals, made orthogonal by Löwdin's method, and our own script averages over energy, so counts and shares are approximate.", "A shell's centre is the mean energy of the middle 80% of its filled states, over all its element's atoms, and its marks are the means around their 10% and 90% points. Its count includes its share of the bonds, so a formally empty shell has one too.", "What a shell has below the lowest energy that is counted, as in the 2s bands of N, O and F, is left out, so its count can be short.", "Energies are from the valence-band top, and states are counted down to −12 eV. A shell may have gaps between its marks, so its centre is a mean and needn't be a level. Weight in a distant band can pull a mark far out, and the centre too.", "The U lowers the filled states of the shell that it acts on and raises the empty ones, so these figures depend on its size.", "The shares of the highest filled and the lowest empty state are means over any states that are degenerate with them. Those within 0.3 eV can differ, since a flatter band nearby can outweigh that state.", "The rest of the states lies in shells that aren't named, such as most elements' outer s, or in no orbital, as between the atoms. Most metals' empty p shells aren't projected on, so their neighbours' counts and shares take in part of that weight.", "These states are calculated without spin–orbit coupling, which would split Ta 5d.", "The remaining notes are on the crystal's structure and ground state.", "In our tests on oxides, the gap in r²SCAN with a U missed measured ones by 0.5 eV on average, and was about as often too wide as too narrow.", "r²SCAN+U can choose the wrong magnetic order, or give one to a crystal that really has none.", "With a U, an order of the d orbitals can distort a crystal far more than it really does."], "caution": "The crystal's structure or ground state is in some doubt; see the notes after the results.", "structure": {"cell": {"a": 5.17, "b": 5.182, "c": 5.594, "alpha": 89.44, "beta": 62.53, "gamma": 60.09}, "sites": [["Ti", "1a", 0, 0, 0], ["Ta", "1a", 0.9937, 0.4996, 0.4954], ["V", "1a", 0.3836, 0.3073, 0.9068], ["V", "1a", 0.388, 0.8087, 0.4067], ["O", "1a", 0.1645, 0.6049, 0.699], ["O", "1a", 0.171, 0.7216, 0.2022], ["O", "1a", 0.4913, 0.122, 0.2115], ["O", "1a", 0.5226, 0.8819, 0.6952], ["O", "1a", 0.8875, 0.3962, 0.2108], ["O", "1a", 0.8929, 0.2248, 0.7027]], "relaxed_in": "r²SCAN+U (U = 1.4 eV on Ti and 1 eV on V)", "starting_structure": "a calculated one from the Alexandria database"}, "values": {"filled_shells": {"Ti 3d": {"electrons_per_atom": 2.2, "centre_eV": -3.36, "lower_mark_eV": -7.2, "upper_mark_eV": -0.1}, "Ta 5d": {"electrons_per_atom": 2.4, "centre_eV": -6.65, "lower_mark_eV": -7.7, "upper_mark_eV": -2.6}, "V 3d": {"electrons_per_atom": 3.4, "centre_eV": -1.49, "lower_mark_eV": -6.2, "upper_mark_eV": -0.2}, "O 2p": {"electrons_per_atom": 5.0, "centre_eV": -5.47, "lower_mark_eV": -7.4, "upper_mark_eV": -3.9}}, "shares_within_0.3_eV_of_the_valence_band_top_percent": {"V 3d": 65, "Ti 3d": 19, "O 2p": 12, "Ta 5d": 2, "the rest": 2}, "shares_within_0.3_eV_of_the_conduction_band_bottom_percent": {"Ti 3d": 44, "Ta 5d": 33, "V 3d": 13, "O 2p": 8, "the rest": 3}, "shares_of_the_highest_filled_state_percent": {"V 3d": 47, "Ti 3d": 37, "O 2p": 13, "Ta 5d": 1, "the rest": 2}, "shares_of_the_lowest_empty_state_percent": {"Ti 3d": 46, "Ta 5d": 34, "V 3d": 12, "O 2p": 5, "the rest": 2}}, "ground_state": {"method": "r²SCAN+U", "program": "our DFT code", "energy_above_hull_meV_per_atom": 22, "magnetic_order": "antiferromagnetic"}, "notes_on_the_results": {"notes": ["The remaining notes are on the crystal's structure and ground state.", "The crystal's relaxation began in space group R3 with 10 atoms in the primitive cell, and didn't keep that symmetry.", "The lowest calculated mixture of competing phases rests on the fitted energy of V, with which that metal's compounds are usually off by 0.1 eV for each of its atoms, and seldom by over 0.3. Alloys and other metal-rich compounds of V are left out in r²SCAN+U, and one of them might lower the mixture.", "The electrons with a U may settle in several states, and this is the lowest that a search found in this cell."]}, "run_times": {"this_property": ["Our DFT code, r²SCAN+U single point with density of states (20 atoms, 100 k-points, 880-point k-mesh for the density of states, spin-polarised): 7.4 min on 16 vCPUs (AMD EPYC)."]}}